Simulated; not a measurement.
{"formula": "CoPd2F9", "space_group": "C2", "property": "effective masses", "method": {"name": "r²SCAN+U without spin–orbit coupling or phonons, as the bare bands' conductivity masses, averaged over each edge's carriers at 300 K", "program": "The DFT code and BoltzTraP2 26.3.1", "known_error": "We have no test on magnets, whose masses depend strongly on the functional and the U."}, "notes": ["A carrier's mass is the harmonic mean over directions.", "The distance to the next band is the least at one k-point, among the states within 0.1 eV of the edge.", "A density-of-states mass is that of one band with both spins which would hold as many carriers.", "The moments are held in their order, which a real crystal may have lost at 300 K. Another order, even of nearly the same energy, can halve or double a heavy mass.", "These masses can depend strongly on the U, and with the same U two codes differed by a quarter in one of our tests. Real carriers in such a crystal may hop as small polarons, which are left out.", "Coordinates of k are in the reciprocal axes of the conventional cell.", "The remaining notes are on the crystal's structure and ground state.", "r²SCAN+U can choose the wrong magnetic order, or give one to a crystal that really has none.", "With a U, an order of the d orbitals can distort a crystal far more than it really does."], "caution": "Some of these results are doubtful; see the notes after them.", "structure": {"cell": {"a": 8.57, "b": 4.865, "c": 7.201, "beta": 90.03}, "sites": [["Co", "2a", 0, 0, 0], ["Pd", "4c", 0.1722, 0.5047, 0.3358], ["F", "2b", 0, 0.6448, 0.5], ["F", "4c", 0.0253, 0.3266, 0.1736], ["F", "4c", 0.1543, 0.8574, 0.8208], ["F", "4c", 0.1619, 0.823, 0.1774], ["F", "4c", 0.171, 0.1743, 0.4986]], "relaxed_in": "r²SCAN+U (U = 2.3 eV on Co)", "starting_structure": "a calculated one, made by putting other elements into a structure from the Materials Project or the Crystallography Open Database and relaxing it with the learned potential PET-OMat"}, "values": {"electron_mass_mₑ": 1.7, "electron_masses_by_direction_mₑ": {"at 17° from [101]": 0.84, "along b": 1.7, "at 7° from [10−1]": 20}, "electron_density_of_states_mass_mₑ": 1.7, "effective_density_of_conduction_states_at_300_K_per_cm3": 5.4e+19, "conduction_bottom_at": "zone-boundary point k = (1, 0, −0.5)", "distance_to_the_next_conduction_band_of_its_spin_eV": 0.28, "distance_to_the_conduction_bottom_of_the_other_spin_eV": 0.32, "hole_mass_mₑ": 2.5, "hole_masses_by_direction_mₑ": {"at 20° from a": 1.7, "along b": 2.3, "at 20° from the normal to the ab plane": 5.7}, "hole_density_of_states_mass_mₑ": 1.5, "effective_density_of_valence_states_at_300_K_per_cm3": 4.7e+19, "valence_top_at": "zone-boundary point k = (1, 0, −0.5)", "distance_to_the_next_valence_band_of_its_spin_eV": 0.64, "distance_to_the_valence_top_of_the_other_spin_eV": 1.12}, "ground_state": {"method": "r²SCAN+U", "program": "dft", "energy_above_hull_meV_per_atom": 67, "magnetic_order": "ferrimagnetic"}, "notes_on_the_results": {"notes": ["HSE06 puts the valence top near k = (0, 0.42, 0), so the holes' masses may differ from these.", "The gap of these bands, 0.12 eV, is well under HSE06's, 0.84, but HSE06 can overstate the gaps of such compounds, so either may be the nearer.", "The real crystal may be a metal, without these band edges.", "The remaining notes are on the crystal's structure and ground state.", "The crystal's relaxation began in space group P321 with 12 atoms in the primitive cell, and didn't keep that symmetry.", "The gap depends on the magnetic order: on the k-points of the final runs in r²SCAN+U, an order with opposed spins at +5.0 meV per Co has a gap about 0.4 eV wider than the given order's.", "The crystal has moments on Pd, which has no U, and in our tests on such compounds so narrow a gap in r²SCAN+U was typically a seventh of HSE06's."]}, "run_times": {"this_property": ["r²SCAN+U single point with band energies, 5 runs (12 atoms, 288 k-points, spin-polarised): from 29 s (bands at 105 k-points) to 44 s (bands at 320 k-points) on 16 vCPUs (AMD EPYC), summing to 3.2 min.", "BoltzTraP2, band interpolation and Boltzmann transport (12 atoms, 4 bands, 618 irreducible k-points): 9 s on 4 vCPUs (Intel Xeon).", "Together these used 52 vCPU-minutes."]}}